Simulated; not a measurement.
{"formula": "Mg8Pt6Sb", "space_group": "R-3", "property": "relaxed structure and formation energy", "method": {"name": "r²SCAN", "program": "our DFT code", "known_error": "On alloys and other crystals with few anions or none in our tests, it missed measured formation enthalpies by 0.05 eV per atom and volumes by 1.5% on average. Its competing phases and elements may have used any of our builds. Put on one zero, their energies agreed within 0.13 meV per atom in nine of ten, but about one magnetic run in fifty ended in another state."}, "notes": ["A learned potential took the relaxation's first steps, and DFT finished it. No distortion of lower symmetry was looked for, except any that an order of spins or orbitals brings, so the crystal may be unstable against one.", "The values with spin–orbit coupling rest on a further run, with no atom moved. All the others leave it out. In our tests on six compounds, our DFT code and VASP differed by 0.01 eV per atom on average in the coupling's effect on the formation energy.", "The hull is built from a list of measured and predicted phases of these elements, in the same method. Most of those were relaxed by a learned potential and then loosely by DFT, which in a few left the potential's cell as it was.", "In our tests the cohesive energies of 22 transition metals missed by 0.4 eV per atom on average, and a compound carries its elements' errors in proportion.", "The states at the Fermi level are averaged over about 0.1 eV.", "A label such as Mg1 counts that element's sites, in the structure's order.", "The formation energy is relative to hcp Mg, fcc Pt and rhombohedral Sb.", "Our list of phases has no other structure of this formula, so none was compared."], "values": {"formation_energy_eV_per_atom": -0.721, "energy_above_hull_meV_per_atom": 109, "cohesive_energy_eV_per_atom": 4.08, "band_gap_eV": 0.0, "states_at_fermi_level_per_eV_per_atom": 0.41, "unenhanced_sommerfeld_coefficient_mJ_per_K2_per_mol_of_atoms": 0.98, "density_g_per_cm3": 8.83, "volume_Å3_per_atom": 18.64, "magnetic_order": "none", "formation_energy_with_spin_orbit_eV_per_atom": -0.686, "band_gap_with_spin_orbit_eV": 0.0, "states_at_fermi_level_with_spin_orbit_per_eV_per_atom": 0.42, "dimensions_of_bonding": 3, "is_polar": false, "nearest_neighbours_Å": {"Mg–Pt": 2.69, "Pt–Sb": 2.72}, "neighbours": {"Mg1": "6 Pt at 2.69 Å and 6 Mg (3 at 3.19 and 3 at 3.20 Å)", "Mg2": "5 Pt at 2.69 to 2.81 Å, 5 Mg at 3.02 to 3.20 Å and 1 Sb at 3.23 Å", "Pt": "7 Mg at 2.69 to 2.81 Å, 1 Sb at 2.72 Å and 3 Pt (1 at 3.04 and 2 at 3.09 Å)", "Sb": "6 Pt at 2.72 Å and 6 Mg at 3.23 Å"}, "lowest_mixture_of_other_formulas": [{"formula": "MgPt", "space_group": "P4/mmm", "share_of_atoms": 0.667, "formation_energy_eV_per_atom": -0.912, "structure_is_by_analogy": true}, {"formula": "Mg3Pt2", "space_group": "C2/c", "share_of_atoms": 0.167, "formation_energy_eV_per_atom": -0.82, "structure_is_from": "our own calculations"}, {"formula": "Mg3Sb2", "space_group": "Ia-3", "share_of_atoms": 0.167, "formation_energy_eV_per_atom": -0.517, "structure_is_from": "the Materials Project"}], "energy_above_that_mixture_meV_per_atom": 109}, "structure": {"cell": {"a": 7.697, "c": 16.35}, "sites": [["Mg", "6c", 0, 0, 0.3337], ["Mg", "18f", -0.0001, 0.3373, 0.8826], ["Pt", "18f", 0.0006, 0.6645, 0.9484], ["Sb", "3a", 0, 0, 0]], "relaxed_in": "r²SCAN", "before_relaxation": {"source": "a calculated one from the Alexandria database", "space_group": "R-3", "cell": {"a": 7.792, "c": 16.353}, "sites": [["Mg", "6c", 0, 0, 0.334], ["Mg", "18f", 0.0003, 0.3384, 0.8829], ["Pt", "18f", 0.0003, 0.6648, 0.9483], ["Sb", "3a", 0, 0, 0]]}}, "notes_on_the_results": {"notes": ["The Mg₃Sb₂ in the mixture lies 21 meV per atom below its usual form, which is in space group P-3m1 (COD 1539534).", "No lower state came from starting with parallel spins."]}, "run_times": {"relaxation_and_ground_state": ["The learned potential PET-MAD, first guess at the structure, which DFT may not use (15 atoms): 8 s on 4 vCPUs (AMD EPYC).", "Our DFT code, r²SCAN single point, 2 runs (15 atoms): 12 s (5×5×5 k-mesh, light settings) and 18 s (50 k-points, spin-polarised) on 4 vCPUs (Intel Xeon).", "Our DFT code, r²SCAN single point, 3 runs (15 atoms): from 8 s (324 k-points) to 10 s (5×5×5 k-mesh, spin-polarised, light settings) on 16 vCPUs (Intel Xeon), summing to 27 s.", "Our DFT code, r²SCAN relaxation (15 atoms, 162 k-points, 5 steps): 8 s on 16 vCPUs (Intel Xeon).", "Our DFT code, r²SCAN single point with band energies (15 atoms, 162 k-points, bands at 134 k-points): 8 s on 16 vCPUs (AMD EPYC).", "Our DFT code, r²SCAN single point with density of states (15 atoms, 4×4×4 k-mesh, 8×8×8 k-mesh for the density of states): 12 s on 16 vCPUs (Intel Xeon).", "Our DFT code, r²SCAN+SOC single point with density of states (15 atoms, 4×4×4 k-mesh, 8×8×8 k-mesh for the density of states): 34 s on 16 vCPUs (Intel Xeon).", "Together these used 26 vCPU-minutes."]}}